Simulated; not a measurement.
{"formula": "Sb2(PO4)3", "space_group": "R-3", "property": "magnetic ground state among collinear orders", "method": {"name": "r²SCAN", "program": "dft", "known_error": "On insulators without a U in our tests, it told rightly whether a magnet has a net moment or is an antiferromagnet in 124 of 135, missed measured ordered moments by 0.4 μB on average, and gave an order to 9 of 22 that really have none. Its competing phases and elements may have used one too. Put on one zero, their energies agreed within 0.13 meV per atom in nine of ten, but about one magnetic run in fifty ended in another state."}, "notes": ["The moments are spins alone, and a site's is that within a sphere whose radius is about 0.4 of its atom's shortest bond.", "A label such as Sb1 counts that element's sites, in the structure's order.", "The values with spin–orbit coupling rest on a further run, with no atom moved and the spins started along c. All the others leave it out."], "caution": "Some of these results are doubtful; see the notes after them.", "structure": {"cell": {"a": 8.367, "c": 22.807}, "sites": [["Sb", "6c", 0, 0, 0.1416], ["Sb", "6c", 0, 0, 0.3456], ["P", "18f", 0.0042, 0.2983, 0.2512], ["O", "18f", 0.0265, 0.232, 0.1915], ["O", "18f", 0.0454, 0.836, 0.0842], ["O", "18f", 0.0822, 0.8624, 0.7037], ["O", "18f", 0.0851, 0.8655, 0.3946]], "relaxed_in": "r²SCAN", "starting_structure": "a calculated one from the Materials Project"}, "values": {"magnetic_order": "ferromagnetic", "kind_of_order_is_decided_in_this_method": false, "net_moment_μB_per_formula_unit": 1.0, "magnetisation_T": 0.051, "site_moments_μB": {"Sb1": 0.17, "O1": 0.08, "O2": 0.07}, "with_spin_orbit": {"sizes_of_spin_moments_μB": {"Sb": {"from": 0.0, "to": 0.17}}, "net_spin_moment_μB_per_formula_unit": 1.0}, "without_it_on_the_same_k_points": {"sizes_of_spin_moments_μB": {"Sb": {"from": 0.0, "to": 0.17}}, "net_spin_moment_μB_per_formula_unit": 1.0}, "list_of_orders": [{"order": "spins opposed in 1/3 of the Sb1–Sb1 pairs at 4.96 Å and all at 6.46 Å", "energy_meV_per_magnetic_atom": -0.8}, {"order": "spins opposed in 1/3 of the Sb1–Sb1 pairs at 4.96 Å and none at 6.46 Å", "energy_meV_per_magnetic_atom": -0.6}, {"order": "spins opposed in none of the Sb1–Sb1 pairs at 4.96 Å and all at 6.46 Å", "energy_meV_per_magnetic_atom": -0.6}, {"order": "parallel spins", "energy_meV_per_magnetic_atom": 0}, {"order": "spins opposed in all of the Sb1–Sb1 pairs at 4.96 Å and none at 6.46 Å", "energy_meV_per_magnetic_atom": 2.3}]}, "ground_state": {"method": "r²SCAN", "program": "dft", "energy_above_hull_meV_per_atom": 35}, "notes_on_the_results": {"notes": ["By their coarse meshes of k-points, the list's energies can be several meV off.", "The magnetic order is undecided, since the lowest states are too close to rank with confidence. One of them has opposed spins and no net moment, and the values are for another.", "No state is clearly lower than this one, of those found from nine collinear starts. The list's distances and energies, per magnetic atom, are from rougher runs with fewer k-points, on the structure relaxed from parallel spins. With the full k-points, and relaxed only where that promised a gain, the best other state lies 0.8 meV per magnetic atom lower. That is so slight that parallel spins are shown by convention. The gap depends on the order: in r²SCAN and on the same k-points, another state, with opposed spins and no net moment, has a gap that is 0.14 eV wider. The list leaves out further states, from +0.2 up. The atoms that count as magnetic here are half of the Sb.", "In r²SCAN, a gap as narrow as this crystal's is often half the real one, or less.", "By the formula's charges, its Sb has a partly filled s shell, so in the real crystal those ions may split into two valences, and have no moments. In our tests the lowest forms of BaBiO₃, SrBiO₃ and BiO₂ had two Bi sites and no moments."]}}